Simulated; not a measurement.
{"material": "amorphous Al₆₆Hf₂₅La₉ oxide", "family": "amorphous high-κ oxides", "design": {"base": "Al", "second": "La", "second_percent": 9, "third": "Hf", "third_percent": 25, "fourth": null, "fourth_percent": 0, "nitrogen": 0}, "nominal_atomic_percent": {"Al": 25.14, "Hf": 9.52, "La": 3.43, "O": 61.9}, "method": "One cell of this glass, which learned potentials quenched from the melt and DFT then relaxed. One cell's values scatter about the glass's. Springs kept the hot anions from pairing. So fast a quench leaves more disorder than a real glass has, and the composition may really crystallise or unmix. VASP then calculated the cells in r²SCAN+rVV10 at one k-point, without spin. A cell counts as relaxed if no force is over 0.15 eV/Å. A learned potential proposes how the ions follow a strain or a field, and directions in which it slides are pinned. That can leave one cell's modulus a fifth too high. The moduli are Voigt's averages, an upper bound. Neighbours are counted within 1.32 times the cation's usual distance to its three nearest anions, and their means are over the cations. The mean bond length averages each kind of bond's median. The formation energy is from the elements' crystals and molecules, whose runs had their own cutoff and k-meshes, with no correction. The electrons' responses are plain r²SCAN's. The spectrum is of independent electrons on a finer mesh, with the empty bands raised by HSE06's shift. Tauc's line is fitted where α is 30,000 to 200,000 per cm, and no gap is given where it ends well below the cells' lowest transitions. The index is at 633 nm, from ε∞ in a finite field, with that spectrum's dispersion.", "check_against_measurements": {"summary": "Against measurements on dense films and bulk glasses of oxides and oxynitrides, this method's mean error, and its root-mean-square error in a change, were: density 1% low and 5% (45 cases); Young's modulus 18% low and 21% (29 cases); index 1% high and 3% (34 cases); dielectric constant κ 3% low and 37% (76 cases); Tauc gap 13% low and 23% (31 cases, and 1 with no value). Over amorphous materials of all sorts, they were 1% high and 2% for 50 bond lengths, and 1% high and 13% for 53 coordination numbers. No formation energy or thermal conductivity was compared.", "properties": {"density": {"bar": "met", "least_change_taken_as_resolved": "12%"}, "Young's modulus": {"bar": "missed, with an error in a change of 21% (23% among films), against a bar of 11% and 64% for predicting no change", "least_change_taken_as_resolved": "26%"}, "refractive index": {"bar": "missed, with an error in a change of 4.1% among films, against a bar of 3.5% and 19% for predicting no change", "least_change_taken_as_resolved": "7%"}, "dielectric constant κ": {"bar": "missed, with an error in a change of 37% (45% among films), against a bar of 15% and 90% for predicting no change", "least_change_taken_as_resolved": "57%"}, "Tauc gap": {"bar": "missed, with an error in a change of 23%, against a bar of 9% and 39% for predicting no change", "least_change_taken_as_resolved": "26%"}, "mean bond length": {"bar": "missed, with an error in a change of 2.7% among films, against a bar of 2% and 22% for predicting no change", "least_change_taken_as_resolved": "4%"}, "mean coordination number": {"bar": "missed, with an error in a change of 13% (15% among films), against a bar of 10% and 69% for predicting no change", "least_change_taken_as_resolved": "17%"}}}, "atoms_in_the_cell": {"Al": 25, "Hf": 10, "La": 3, "O": 62}, "density_g_per_cm3": 5.408, "youngs_modulus_gpa": 130.787, "mean_coordination": 5.132, "mean_bond_length_angstrom": 1.985, "formation_energy_ev_per_atom": -3.409, "static_dielectric_constant": 11.975, "refractive_index": 1.83, "tauc_gap_ev": 6.124, "bulk_modulus_gpa": 116.236, "shear_modulus_gpa": 49.825, "electronic_dielectric_constant": 3.284, "hse06_gap_between_levels_at_gamma_ev": 5.601, "failures": [], "structure_from_the_learned_potential": {"cubic_cell_side_angstrom": 10.596, "positions_angstrom": {"Al": [[10.03, 1.408, 8.8], [3.754, 4.738, 8.35], [10.579, 6.25, 0.787], [8.969, 3.838, 6.989], [2.1, 4.261, 10.486], [3.245, 1.698, 10.527], [4.294, 9.44, 0.844], [8.768, 8.529, 1.238], [8.782, 0.235, 6.805], [9.574, 4.215, 4.158], [7.186, 5.879, 0.802], [2.018, 10.079, 8.714], [9.296, 3.709, 10.239], [0.79, 8.045, 3.188], [6.968, 5.825, 3.791], [0.966, 0.58, 5.983], [2.382, 2.083, 3.932], [1.598, 8.274, 6.156], [7.89, 2.399, 2.231], [2.437, 10.495, 2.513], [1.966, 6.952, 8.887], [7.187, 5.932, 8.582], [2.876, 6.919, 1.848], [5.043, 1.057, 2.512], [7.188, 1.989, 4.877]], "Hf": [[4.938, 7.903, 9.212], [7.132, 0.301, 10.006], [4.981, 7.911, 6.155], [0.158, 2.549, 1.713], [9.214, 10.252, 3.623], [5.918, 4.057, 6.314], [4.425, 4.605, 2.542], [5.855, 3.232, 10.144], [6.418, 8.645, 3.441], [9.861, 8.433, 8.869]], "La": [[4.296, 0.787, 6.902], [2.114, 5.194, 5.101], [8.94, 7.06, 5.976]], "O": [[2.105, 1.828, 5.616], [3.858, 4.394, 6.588], [7.747, 4.633, 9.952], [8.23, 8.632, 4.339], [5.667, 4.476, 8.41], [0.284, 10.152, 4.732], [4.822, 9.278, 7.626], [3.982, 7.745, 0.738], [3.002, 0.051, 0.837], [10.161, 8.911, 2.293], [8.917, 3.669, 1.496], [1.978, 5.065, 8.908], [2.335, 8.776, 2.779], [10.145, 4.508, 5.839], [0.494, 3.746, 3.388], [3.083, 7.389, 5.855], [3.065, 5.221, 1.069], [7.673, 2.779, 6.451], [0.844, 7.52, 7.561], [7.207, 1.896, 0.574], [8.346, 0.693, 8.466], [8.277, 3.068, 3.94], [0.265, 4.577, 0.301], [6.591, 6.788, 2.353], [4.624, 2.121, 1.102], [7.687, 5.141, 6.95], [5.836, 4.558, 4.229], [8.869, 6.744, 1.0], [5.515, 2.219, 5.623], [2.958, 0.944, 8.916], [3.665, 6.256, 3.318], [6.149, 7.141, 7.638], [6.056, 4.481, 1.277], [9.204, 9.156, 7.069], [7.675, 9.578, 2.104], [5.156, 9.891, 2.272], [9.264, 1.237, 2.401], [3.194, 3.581, 3.667], [2.764, 8.607, 9.224], [0.662, 7.454, 4.84], [9.622, 3.282, 8.499], [9.985, 1.989, 10.47], [8.106, 0.503, 5.21], [1.074, 6.641, 2.137], [10.276, 1.218, 6.959], [6.518, 1.638, 3.184], [6.361, 7.025, 4.931], [5.342, 9.449, 4.965], [1.9, 2.634, 0.598], [5.542, 9.657, 10.216], [0.59, 7.283, 10.095], [1.98, 9.936, 6.819], [3.771, 3.447, 9.691], [6.397, 6.751, 10.081], [8.757, 6.864, 8.495], [3.737, 6.517, 8.452], [3.604, 0.862, 3.51], [5.834, 1.554, 9.009], [8.684, 5.715, 3.934], [1.28, 1.194, 2.816], [8.576, 9.258, 10.245], [0.335, 10.357, 9.079]]}}, "structure_relaxed_by_dft": {"cubic_cell_side_angstrom": 10.59, "positions_angstrom": {"Al": [[10.023, 1.406, 8.804], [3.756, 4.734, 8.346], [10.573, 6.243, 0.796], [8.975, 3.835, 6.985], [2.094, 4.255, 10.474], [3.247, 1.702, 10.526], [4.289, 9.426, 0.83], [8.753, 8.527, 1.246], [8.78, 0.233, 6.808], [9.555, 4.233, 4.144], [7.19, 5.877, 0.793], [2.017, 10.074, 8.72], [9.29, 3.701, 10.235], [0.787, 8.036, 3.191], [6.95, 5.828, 3.769], [0.972, 0.572, 5.989], [2.407, 2.064, 3.944], [1.586, 8.264, 6.151], [7.887, 2.402, 2.24], [2.436, 10.487, 2.513], [1.972, 6.952, 8.892], [7.176, 5.925, 8.571], [2.88, 6.914, 1.847], [5.049, 1.05, 2.51], [7.187, 1.992, 4.881]], "Hf": [[4.946, 7.898, 9.198], [7.142, 0.292, 10.028], [4.964, 7.91, 6.137], [0.162, 2.56, 1.719], [9.217, 10.256, 3.624], [5.921, 4.075, 6.301], [4.418, 4.588, 2.53], [5.863, 3.229, 10.137], [6.407, 8.646, 3.427], [9.861, 8.42, 8.868]], "La": [[4.303, 0.799, 6.918], [2.083, 5.163, 5.101], [8.91, 7.064, 5.971]], "O": [[2.115, 1.82, 5.626], [3.86, 4.397, 6.583], [7.74, 4.62, 9.935], [8.209, 8.642, 4.333], [5.663, 4.479, 8.406], [0.302, 10.145, 4.725], [4.831, 9.273, 7.613], [3.988, 7.73, 0.736], [3.012, 0.058, 0.839], [10.148, 8.899, 2.298], [8.906, 3.676, 1.494], [1.977, 5.06, 8.897], [2.335, 8.766, 2.775], [10.139, 4.515, 5.827], [0.481, 3.777, 3.377], [3.065, 7.373, 5.853], [3.057, 5.215, 1.061], [7.674, 2.781, 6.449], [0.846, 7.522, 7.567], [7.203, 1.896, 0.589], [8.336, 0.688, 8.467], [8.272, 3.073, 3.942], [0.264, 4.573, 0.297], [6.593, 6.802, 2.332], [4.619, 2.14, 1.118], [7.683, 5.134, 6.943], [5.828, 4.554, 4.214], [8.867, 6.744, 0.994], [5.517, 2.225, 5.627], [2.949, 0.952, 8.917], [3.67, 6.242, 3.311], [6.135, 7.119, 7.612], [6.062, 4.479, 1.277], [9.215, 9.152, 7.065], [7.673, 9.605, 2.097], [5.156, 9.883, 2.256], [9.269, 1.248, 2.411], [3.185, 3.572, 3.661], [2.767, 8.608, 9.234], [0.644, 7.443, 4.842], [9.626, 3.278, 8.497], [9.963, 1.978, 10.475], [8.11, 0.504, 5.211], [1.077, 6.634, 2.14], [10.274, 1.213, 6.961], [6.521, 1.627, 3.191], [6.337, 7.019, 4.91], [5.331, 9.448, 4.95], [1.894, 2.631, 0.589], [5.545, 9.65, 10.206], [0.592, 7.275, 10.095], [1.976, 9.922, 6.827], [3.776, 3.443, 9.687], [6.401, 6.745, 10.066], [8.739, 6.865, 8.484], [3.734, 6.513, 8.459], [3.615, 0.848, 3.509], [5.837, 1.54, 9.016], [8.664, 5.726, 3.925], [1.292, 1.208, 2.818], [8.574, 9.248, 10.244], [0.33, 10.344, 9.08]]}}, "run_times": ["melt and quench on the learned potential PET-MAD-S 1.6 (with VASP's single points, to correct its pressure), 6 runs (97 to 102 atoms): 9,951 to 11,048 s each on 4 vCPUs (AMD EPYC).", "r²SCAN+rVV10 relaxation in VASP, 6 runs (97 to 102 atoms): 405 to 1,761 s each on 16 vCPUs (AMD EPYC).", "r²SCAN response to a field in VASP, 4 runs (97 to 102 atoms): 811 to 2,008 s each on 16 vCPUs (AMD EPYC, Intel Xeon).", "r²SCAN+rVV10 force constants in VASP, 4 runs (97 to 102 atoms): 764 to 1,188 s each on 16 vCPUs (AMD EPYC).", "r²SCAN+rVV10 elastic constants in VASP, 6 runs (97 to 102 atoms): 650 to 1,510 s each on 16 vCPUs (AMD EPYC, Intel Xeon).", "HSE06 levels in VASP, 4 runs (97 to 102 atoms): 213 to 300 s each on 16 vCPUs (AMD EPYC).", "r²SCAN optical spectrum in VASP, 4 runs (97 to 102 atoms): 619 to 1,079 s each on 16 vCPUs (AMD EPYC)."]}